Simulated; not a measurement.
{"formula": "Ba3Mn2HfO9", "space_group": "P6_3/mmc", "property": "magnetocrystalline anisotropy and orbital moments", "method": {"name": "r²SCAN with spin–orbit coupling, in the projected form, by second variation", "program": "dft", "known_error": "On insulators with first-row d³ or high-spin d⁵ ions in our tests, it missed the measured anisotropy by up to 0.35 meV per magnetic atom. On eight of those in the DFT code, second variation missed by up to 0.13 meV, which was half of that crystal's measured value, and gave the wrong sign for one with a tiny anisotropy. r²SCAN has no unique form for spins that can tilt. On 60 random magnets with small cells, in the DFT code but with older PAW data and coarser k-meshes, the spin–orbit part in its multicollinear form, which we trust less, differed from the projected form's by a median of 21%, and had the other sign for 6. In the projected form, second variation came within 10% of self-consistent runs for 56 of the 58 of those that had both."}, "notes": ["With so heavy an element, second variation can be a third off a self-consistent result.", "The anisotropy is for 0 K, and includes the dipolar energy. We haven't tested the orbital moments against measurements.", "An element's sites are numbered as they come in the structure.", "The remaining notes are on the crystal's structure and ground state.", "In our tests on oxides, the gap in r²SCAN with a U missed measured ones by 0.5 eV on average, and was about as often too wide as too narrow.", "r²SCAN+U can choose the wrong magnetic order, or give one to a crystal that really has none."], "caution": "Some of these results are doubtful; see the notes after them.", "values": {"anisotropy_constant_MJ_per_m3": -0.15, "anisotropy_energy_meV_per_magnetic_atom": -0.09, "easy_plane_at_right_angles_to": "c", "direction_is_clear_of_the_known_error": false, "orbital_moments_μB": {"spins along c": {"Mn": -0.015}, "spins along a": {"Mn": -0.017}}}, "structure": {"cell": {"a": 5.73, "c": 14.01}, "sites": [["Ba", "2b", 0, 0, 0.25], ["Ba", "4f", "1/3", "2/3", 0.0947], ["Mn", "4f", "1/3", "2/3", 0.6588], ["Hf", "2a", 0, 0, 0], ["O", "6h", 0.522, 0.044, 0.25], ["O", "12k", 0.172, 0.344, 0.5845]], "relaxed_in": "r²SCAN+U (U = 1.7 eV on Mn)", "starting_structure": "a guess, made by putting other elements into another crystal's structure, and relaxing or resizing it with learned potentials"}, "ground_state": {"method": "r²SCAN+U", "program": "dft", "energy_above_hull_meV_per_atom": 3, "magnetic_order": "antiferromagnetic"}, "notes_on_the_results": {"notes": ["In the calculated order, spins are opposed in all of the Mn–Mn pairs at 2.56 Å. The real crystal's pattern can be another.", "Spin–orbit coupling is added to the collinear state by second variation. In r²SCAN the spin moments within atomic spheres are Mn ±2.47, O2 ±0.04 μB. This calculation leaves out the U, so its moments and gap differ from the ground state's. Without spin–orbit coupling, and on a rough k-mesh, the gap is about 2.8 eV.", "The spins come out lying in the plane at right angles to c. Along c they cost 0.090 meV per magnetic atom more, so K = −0.146 MJ/m³. In our tests on insulators semilocal functionals have missed by as much as this K, so which direction is easiest is in some doubt.", "In meV per magnetic atom, the energy along a less that along c is made of −0.046 from spin–orbit coupling in second variation and −0.044 from the dipolar fields between the atoms (without a sample's shape). Half the change in each element's spin–orbit energy is Ba +0.001, Mn −0.042, Hf −0.005, O +0.000. That splits what two elements cause together equally between them, and would add up to the first part if second order were exact.", "Orbital moments are means over a site's atoms, projected on orthogonalised (Löwdin) atomic orbitals, in second variation, and positive where parallel to the atom's spin.", "The dipolar part is summed over the spin density of the run without spin–orbit coupling. It leaves out each atom's field on itself, taking an atom to be all the points that lie nearest to it. With touching spheres as the atoms, it would be −0.047 meV per magnetic atom, in place of −0.044.", "In its projected form, r²SCAN sees the spin density only along the direction that is being tested, so a tilt of the spins away from that direction has no exchange field.", "The finest k-mesh has 256 points, with a smearing of 0.05 eV. The directions are compared by their free energies at that smearing. The PAW data and the cutoff, of 594 eV, are the defaults of the DFT code."]}, "run_times": {"this_property": ["r²SCAN single point (30 atoms, 32 k-points, spin-polarised): 24 s on 8 vCPUs (Intel Xeon).", "NumPy and SciPy, dipolar sum over the spin density: 24 s on 8 vCPUs (Intel Xeon).", "r²SCAN single point with force-theorem magnetic anisotropy, continued from the converged state, 2 runs (30 atoms, 32 k-points, spin-polarised): 56 s and 2.7 min (256-point k-mesh for the non-self-consistent bands) on 8 vCPUs (Intel Xeon).", "Together these used 35 vCPU-minutes."]}}